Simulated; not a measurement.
{"material": "amorphous Sr₀.₈Si₀.₂O₁.₂ on InP", "family": "amorphous insulators on silicon, germanium and other cubic channels", "design": {"channel": "InP", "host": "Sr", "guest": "Si", "share": 0.2, "nitrogen": 0}, "what": "one cell of amorphous Sr₀.₈Si₀.₂O₁.₂", "formula": "Sr36O54Si9", "method": "Quenched from the melt with the learned potential PET-MAD, which also gave the vibrations, and relaxed with its cell in r²SCAN (our DFT code). The gap with vibrations is from one snapshot, so its difference from the gap at rest is noisy. A gap is at Γ. It passes over one filled level for every 20 anions, and up to as many empty ones that are spread over fewer than ten atoms. Our DFT code is version 0.2.0, and VASP is version 6.6.1, in our patched build r10. PET-MAD gives forces in two ways, as the gradient of its energy and by a quicker direct prediction, which needn't agree with it. This cell was quenched with the gradient, and the glasses in the method's own check against measurements with the direct forces. The optical permittivity is from r²SCAN in VASP.", "check_against_measurements": {"summary": "This method failed its check, against internal photoemission from one group on 12 channels and photoemission from seven groups on silicon. Between channels, a change in the insulator's conduction edge over the channel's valence edge was 0.68 eV off (root mean square), where 0.5 was allowed and predicting no change gives 0.70. A change of insulator was 0.69 eV off for electrons, against 0.64, and 0.87 for holes, against 0.92. Without silica, both were about twice as far off as predicting no change. Against internal photoemission, the conduction edges of insulators other than silica lay 0.5 eV too low on silicon, on average, and 0.5 eV too high on germanium. Barriers for holes were 0.7 eV too high on average, and Al₂O₃'s and HfO₂'s on silicon 0.9 to 2.3 eV too high. Nine of the alloy channels weren't compared, SiGe among them. The channel's gap, which the barrier for electrons subtracts, is unchecked, as are the density, the permittivity and the bonds.", "properties": {}}, "caveats": ["By our own rule, a cell is partly crystallised if its cations' strongest Bragg peak is over half a perfect crystal's. Glassy ones have 0.15 to 0.4 of it, and some lie between.", "The hybrid's gaps of these glasses can miss those of real films by about 2 eV either way. Silica's is 9.9 eV against a measured 8.9 (Afanas'ev and Stesmans, 2000)."], "quench_ps": 13.8, "partly_crystallised": false, "density_g_cm3": 4.025, "optical_permittivity_zz": 2.927, "gap_ev": {"r2scan": 3.273, "hse06": 4.242, "dielectric_dependent_pbe0": 5.768, "dielectric_dependent_pbe0_with_vibrations": 5.6}, "cations": {"Si": {"anions_around": 4.0, "median_bond_angstrom": 1.637}, "Sr": {"anions_around": 5.806, "median_bond_angstrom": 2.551}}, "largest_force_left_ev_angstrom": 0.039, "structure_from_learned_potential": {"lattice_angstrom": [[12.122, 0.0, 0.0], [0.0, 12.122, 0.0], [0.0, 0.0, 12.122]], "sites_fractional": [["Si", 0.1295, 0.4801, 0.208], ["Si", 0.2897, 0.8711, 0.1648], ["Si", 0.8306, 0.5064, 0.9634], ["Sr", 0.7539, 0.9139, 0.4215], ["Sr", 0.9794, 0.8039, 0.0052], ["O", 0.3945, 0.8591, 0.7556], ["O", 0.1281, 0.7318, 0.9076], ["Sr", 0.9945, 0.2311, 0.371], ["O", 0.6359, 0.8094, 0.969], ["O", 0.1402, 0.9437, 0.6884], ["O", 0.1003, 0.2306, 0.8656], ["O", 0.2528, 0.4656, 0.2628], ["O", 0.75, 0.3152, 0.6511], ["Sr", 0.5239, 0.5127, 0.8541], ["O", 0.9062, 0.6903, 0.6985], ["O", 0.9393, 0.1269, 0.1278], ["O", 0.3374, 0.237, 0.6101], ["O", 0.605, 0.0973, 0.1156], ["Sr", 0.4572, 0.7688, 0.9196], ["O", 0.9352, 0.1042, 0.7011], ["Sr", 0.4437, 0.1294, 0.9925], ["O", 0.6989, 0.6186, 0.2684], ["Si", 0.6324, 0.0489, 0.2378], ["O", 0.1533, 0.475, 0.0734], ["Sr", 0.0192, 0.3364, 0.0315], ["O", 0.153, 0.8709, 0.1564], ["Sr", 0.7547, 0.7335, 0.8284], ["Sr", 0.9471, 0.0798, 0.9056], ["O", 0.9704, 0.0163, 0.3147], ["O", 0.4182, 0.947, 0.512], ["Sr", 0.9436, 0.8945, 0.6827], ["O", 0.9338, 0.4566, 0.8899], ["O", 0.1375, 0.5011, 0.4966], ["Sr", 0.5511, 0.815, 0.6236], ["O", 0.2901, 0.1262, 0.8427], ["Sr", 0.7739, 0.5166, 0.6708], ["Sr", 0.3875, 0.0964, 0.393], ["Sr", 0.1566, 0.0817, 0.1874], ["O", 0.5506, 0.1944, 0.6043], ["O", 0.3329, 0.9786, 0.2334], ["Sr", 0.223, 0.8991, 0.8617], ["O", 0.5825, 0.1208, 0.3374], ["O", 0.1119, 0.7659, 0.4646], ["Sr", 0.4273, 0.0515, 0.6989], ["Sr", 0.3049, 0.3354, 0.7934], ["Sr", 0.0496, 0.5893, 0.7981], ["Sr", 0.7177, 0.7647, 0.1372], ["O", 0.77, 0.068, 0.2515], ["Sr", 0.2572, 0.3443, 0.4292], ["O", 0.7492, 0.553, 0.4712], ["O", 0.8504, 0.6386, 0.9927], ["Sr", 0.7612, 0.2462, 0.1247], ["O", 0.076, 0.6008, 0.2396], ["O", 0.4756, 0.3899, 0.6912], ["O", 0.3227, 0.756, 0.2282], ["O", 0.7908, 0.1969, 0.9172], ["O", 0.8758, 0.9067, 0.1489], ["Sr", 0.6744, 0.291, 0.4524], ["Sr", 0.0262, 0.8126, 0.3], ["Sr", 0.2291, 0.663, 0.0583], ["O", 0.0791, 0.2979, 0.5525], ["O", 0.966, 0.4692, 0.6289], ["O", 0.5691, 0.0863, 0.8375], ["O", 0.2029, 0.1788, 0.352], ["O", 0.3876, 0.5782, 0.975], ["Si", 0.0889, 0.4255, 0.5961], ["Sr", 0.7307, 0.1, 0.6846], ["Sr", 0.8637, 0.4892, 0.2632], ["Sr", 0.2398, 0.6358, 0.3823], ["O", 0.8135, 0.3099, 0.316], ["O", 0.1617, 0.4365, 0.7085], ["O", 0.7199, 0.4939, 0.8863], ["Sr", 0.9707, 0.6398, 0.5169], ["O", 0.8439, 0.7344, 0.3813], ["O", 0.1338, 0.0437, 0.9761], ["O", 0.2425, 0.2234, 0.0361], ["O", 0.6199, 0.9162, 0.2533], ["O", 0.3375, 0.8686, 0.0386], ["Sr", 0.3498, 0.408, 0.079], ["Si", 0.1916, 0.155, 0.9316], ["Si", 0.7275, 0.6605, 0.3921], ["Sr", 0.6964, 0.9955, 0.9559], ["O", 0.7323, 0.9229, 0.6108], ["O", 0.0439, 0.3809, 0.2372], ["O", 0.4693, 0.3559, 0.4756], ["O", 0.5997, 0.6388, 0.7117], ["O", 0.633, 0.7413, 0.4432], ["O", 0.8684, 0.9026, 0.8747], ["Sr", 0.2662, 0.8312, 0.5839], ["Si", 0.8925, 0.0272, 0.2063], ["O", 0.8305, 0.4307, 0.0757], ["Si", 0.4609, 0.2935, 0.5957], ["Sr", 0.6319, 0.2811, 0.826], ["Sr", 0.4652, 0.8214, 0.3549], ["Sr", 0.1318, 0.1318, 0.6607], ["Sr", 0.5208, 0.555, 0.5421], ["Sr", 0.9231, 0.3006, 0.7441], ["O", 0.4658, 0.324, 0.9397], ["O", 0.3941, 0.6886, 0.4952]]}, "structure_after_r2scan": {"lattice_angstrom": [[12.025, -0.289, -0.108], [-0.289, 12.231, 0.024], [-0.108, 0.024, 11.987]], "sites_fractional": [["Si", 0.1324, 0.4744, 0.2044], ["Si", 0.2901, 0.875, 0.1618], ["Si", 0.8342, 0.512, 0.9671], ["Sr", 0.7616, 0.899, 0.415], ["Sr", 0.9839, 0.8123, 0.0049], ["O", 0.3935, 0.8631, 0.756], ["O", 0.1299, 0.7363, 0.9084], ["Sr", 0.9884, 0.2279, 0.3675], ["O", 0.6335, 0.8006, 0.9666], ["O", 0.1373, 0.9476, 0.6842], ["O", 0.1086, 0.2326, 0.8697], ["O", 0.256, 0.4666, 0.2637], ["O", 0.7507, 0.3154, 0.6576], ["Sr", 0.5255, 0.5138, 0.8583], ["O", 0.9066, 0.6914, 0.6977], ["O", 0.9438, 0.1249, 0.1389], ["O", 0.3328, 0.2384, 0.6137], ["O", 0.6169, 0.0883, 0.1092], ["Sr", 0.4485, 0.7668, 0.9196], ["O", 0.9307, 0.1072, 0.7003], ["Sr", 0.448, 0.1304, 0.9968], ["O", 0.6883, 0.5992, 0.263], ["Si", 0.6345, 0.0466, 0.2377], ["O", 0.1568, 0.4663, 0.0698], ["Sr", 0.0087, 0.3323, 0.0271], ["O", 0.1522, 0.8698, 0.1506], ["Sr", 0.7547, 0.7274, 0.8308], ["Sr", 0.9459, 0.0823, 0.904], ["O", 0.9687, 0.0011, 0.3214], ["O", 0.4196, 0.9508, 0.5152], ["Sr", 0.9356, 0.8984, 0.6819], ["O", 0.9363, 0.4684, 0.8919], ["O", 0.1351, 0.5034, 0.4929], ["Sr", 0.5468, 0.8153, 0.6231], ["O", 0.292, 0.1253, 0.8461], ["Sr", 0.7733, 0.5155, 0.6749], ["Sr", 0.3921, 0.1026, 0.3988], ["Sr", 0.1585, 0.0806, 0.1918], ["O", 0.5435, 0.1966, 0.5902], ["O", 0.3333, 0.98, 0.2372], ["Sr", 0.2232, 0.9061, 0.8607], ["O", 0.579, 0.1259, 0.3248], ["O", 0.1129, 0.7616, 0.459], ["Sr", 0.4264, 0.055, 0.7003], ["Sr", 0.3054, 0.3361, 0.7968], ["Sr", 0.0568, 0.5936, 0.794], ["Sr", 0.7112, 0.7544, 0.1391], ["O", 0.7737, 0.0662, 0.2626], ["Sr", 0.2524, 0.3452, 0.43], ["O", 0.7298, 0.5409, 0.4736], ["O", 0.852, 0.6424, 0.0039], ["Sr", 0.7644, 0.2452, 0.1324], ["O", 0.0804, 0.5939, 0.2308], ["O", 0.4833, 0.3872, 0.6935], ["O", 0.3219, 0.7597, 0.2231], ["O", 0.8152, 0.2183, 0.9267], ["O", 0.8662, 0.907, 0.146], ["Sr", 0.6756, 0.3125, 0.4536], ["Sr", 0.0265, 0.8067, 0.2947], ["Sr", 0.226, 0.6584, 0.059], ["O", 0.0714, 0.3014, 0.5518], ["O", 0.9667, 0.4718, 0.6301], ["O", 0.5799, 0.0906, 0.8333], ["O", 0.1993, 0.175, 0.3609], ["O", 0.3835, 0.5756, 0.9728], ["Si", 0.0874, 0.4283, 0.5945], ["Sr", 0.724, 0.1041, 0.6679], ["Sr", 0.8713, 0.4939, 0.2602], ["Sr", 0.2402, 0.6364, 0.3803], ["O", 0.8156, 0.3155, 0.3191], ["O", 0.1652, 0.4387, 0.7071], ["O", 0.7228, 0.5009, 0.8858], ["Sr", 0.9696, 0.6388, 0.5175], ["O", 0.8414, 0.7142, 0.3735], ["O", 0.1288, 0.0422, 0.9754], ["O", 0.2537, 0.2149, 0.0439], ["O", 0.6187, 0.915, 0.2559], ["O", 0.3417, 0.88, 0.0365], ["Sr", 0.354, 0.4086, 0.084], ["Si", 0.1951, 0.1533, 0.9357], ["Si", 0.7179, 0.6445, 0.3869], ["Sr", 0.6955, 0.9857, 0.9533], ["O", 0.7319, 0.9229, 0.6029], ["O", 0.0442, 0.375, 0.2357], ["O", 0.462, 0.3617, 0.4746], ["O", 0.597, 0.6409, 0.7132], ["O", 0.6307, 0.7306, 0.4345], ["O", 0.866, 0.903, 0.8732], ["Sr", 0.2624, 0.8352, 0.5833], ["Si", 0.8913, 0.0223, 0.2117], ["O", 0.8301, 0.4318, 0.0764], ["Si", 0.4585, 0.2957, 0.5944], ["Sr", 0.6453, 0.2856, 0.8371], ["Sr", 0.4614, 0.8291, 0.3576], ["Sr", 0.1309, 0.134, 0.6514], ["Sr", 0.5142, 0.5591, 0.543], ["Sr", 0.9284, 0.3024, 0.7463], ["O", 0.4729, 0.3251, 0.9458], ["O", 0.392, 0.6972, 0.5017]]}, "run_times": ["r²SCAN and HSE06 on the channel's crystal in our DFT code (8 atoms): 28 s on 16 vCPUs (AMD EPYC).", "melt and quench of the insulator on the channel with PET-MAD, 10 runs (243 atoms): 553 to 802 s each on 16 vCPUs (Intel Xeon).", "r²SCAN relaxation of the stack in our DFT code, 10 runs (243 atoms): 340 to 906 s each on 16 vCPUs (AMD EPYC, Intel Xeon).", "melt, quench and vibrations of the glass with PET-MAD, on its energy's gradient, 6 runs (99 atoms): 2,998 to 3,094 s each on 4 vCPUs (AMD EPYC).", "r²SCAN relaxation of the glass in our DFT code, 6 runs (99 atoms): 210 to 465 s each on 16 vCPUs (AMD EPYC, Intel Xeon).", "levels of the glass in our DFT code, once with HSE06 and twice with dielectric-dependent PBE0, 6 runs (99 atoms): 215 to 635 s each on 16 vCPUs (AMD EPYC, Intel Xeon)."]}